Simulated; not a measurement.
{"formula": "La3Au8Al3", "space_group": "C2/m", "property": "Bader charges", "method": {"name": "r²SCAN, with Bader's analysis of the density", "program": "our DFT code", "known_error": "In our tests on over 100 crystals, our DFT code's and VASP's mean charges of an element differed by 0.01 e in the median, and by about 0.3 e at most, in perchlorates, where our DFT code's match a calculation with all the electrons."}, "notes": ["Sites are numbered by element in the order of the structure's list, and are given only where an element's atoms differ by 0.05 e or more.", "A Bader charge is not an oxidation state: in a salt it's usually smaller, and in an alloy it also counts how the atoms share the space.", "Our own script averages the atoms' charges, and gives any maximum of the density on a bond between two like atoms of a non-metal or metalloid to those atoms.", "Electrons between the atoms, as in an electride, count as an atom's unless the density has a maximum there.", "The values leave out spin–orbit coupling."], "values": {"mean_charges_e": {"La": 1.68, "Au": -1.28, "Al": 1.74}, "charges_of_unlike_sites_e": {"Au1": -1.03, "Au2": -1.87, "Au3": -1.25, "Au4": -0.97}, "mean_basin_volumes_Å3": {"La": 21.1, "Au": 26.2, "Al": 8.1}}, "structure": {"cell": {"a": 16.898, "b": 4.6, "c": 9.135, "beta": 123.27}, "sites": [["La", "2a", 0, 0, 0], ["La", "4i", 0.295, 0, 0.2592], ["Au", "4i", 0.1179, 0, 0.835], ["Au", "4i", 0.1414, 0, 0.4365], ["Au", "4i", 0.3586, 0, 0.9626], ["Au", "4i", 0.4861, 0, 0.6561], ["Al", "2c", 0, 0, 0.5], ["Al", "4i", 0.3273, 0, 0.6578]], "relaxed_in": "r²SCAN", "starting_structure": "a calculated one from the Alexandria database"}, "ground_state": {"method": "r²SCAN", "program": "our DFT code", "energy_above_hull_meV_per_atom": 21, "magnetic_order": "none"}, "run_times": {"this_property": ["Our DFT code, r²SCAN single point with Bader charges (14 atoms, 324 k-points): 22 s on 16 vCPUs (AMD EPYC)."]}}